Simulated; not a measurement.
{"material": "Al₀.₄₃₇₅Ga₀.₅₆₂₅As₀.₃₇₅P₀.₆₂₅/Zn₀.₉₃₇₅Mg₀.₀₆₂₅S₀.₁₂₅Se₀.₈₇₅ on Al₀.₇₅Ga₀.₂₅As(110)", "family": "junctions between semiconductors of different families", "design": {"substrate": "Al0.75Ga0.25As", "face": "110", "first": "Al0.4375Ga0.5625As0.375P0.625", "second": "Zn0.9375Mg0.0625S0.125Se0.875"}, "junction": "Al₀.₄₃₇₅Ga₀.₅₆₂₅As₀.₃₇₅P₀.₆₂₅/Zn₀.₉₃₇₅Mg₀.₀₆₂₅S₀.₁₂₅Se₀.₈₇₅ on Al₀.₇₅Ga₀.₂₅As(110)", "substrate": "Al0.75Ga0.25As", "face": "110", "method": "VASP. Each layer is strained to the substrate's lattice and relaxed in r²SCAN+rVV10. Its band edges are HSE06's, plus the shift that spin–orbit coupling gives the valence edge in r²SCAN. A superlattice of the two, relaxed in r²SCAN, lines them up. An alloy's conduction edge is the centre of its lowest unfolded valley. Its valence edge comes from the centre of its cell's three top levels, split again by the standard three-band formula, with its parents' calculated splitting under this strain and the cell's own strength of spin–orbit coupling.", "check_against_measurements": {"summary": "Against 14 measured junctions between families, the barrier for holes missed by 0.38 eV on average and by up to 0.75. Ten have germanium or its tin alloy as one side, six of them from one laboratory, and all ten steps came out too large in size. Only two join a III–V to a II–VI, and both came out about 0.2 eV too small. The other two, with silicon and copper chloride, came out 0.6 eV too small, and silicon-rich layers were left out of these rules after that was seen. Ten were measured on (001), where the offset depends on the interface's make-up, and all were calculated on (110). Barriers for electrons missed by 0.34 on average, their changes were no better than predicting none, and the gaps weren't scored.", "properties": {"barrier for holes": {"bar": "missed, with values 0.38 eV off on average against a bar of 0.34, though its error in a change is 0.17 where predicting no change has 0.49", "least_change_taken_as_resolved": "0.65 eV"}}, "failed": {"barrier for electrons": "an error in a change of 0.34 eV, against a bar of 0.17 and 0.33 for predicting no change"}}, "limits": "The atoms are at rest and the interfaces abrupt. Each layer is taken as coherent and uniform, whether or not it could be grown so. This method's gaps are mostly too small, by up to about 0.3 eV in cubic III–V compounds, 0.5 in cubic II–VI ones and 0.9 in ZnO, so it can close a narrow gap that is really open. Real interfaces between families mix and dope each other, which is left out. Against the centre of the top levels in cells of 256 atoms, in r²SCAN without spin–orbit coupling, an alloy's valence edge was mostly within 0.04 eV, but up to 0.12 too low in alloys of very unlike anions, whose highest, partly localised level lay up to 0.18 above it. The small cell also mixes the valleys, so the conduction edge can lie 0.3 eV above the cell's lowest level, and is then uncertain by about 0.1.", "definition": "A barrier is the step in energy that a carrier meets in passing from the first layer into the second, as the mean of the superlattice's two interfaces. For electrons it is the second layer's conduction edge less the first's, and for holes the first layer's valence edge less the second's.", "barriers_eV": {"HSE06": {"electrons": -0.229, "holes": 0.769}, "HSE06 with spin–orbit coupling": {"electrons": -0.229, "holes": 0.691}}, "alignment_as_calculated": "of type II, with electrons in the second layer and holes in the first, whose edges lie 1.70 eV apart, though its smaller barrier is near enough to zero for the method's error to change the type", "first_layer": {"material": "Al0.4375Ga0.5625As0.375P0.625", "cell": "one special quasirandom structure of 32 atoms", "unstrained_a_by_Vegards_law_A": 5.526, "mean_strain_in_plane_percent": 2.46, "strain_along_growth_axis_percent": -1.21, "mean_tensile_stress_in_plane_GPa": 4.3, "mean_bond_lengths_A": {"Al–As": 2.455, "Al–P": 2.404, "Ga–As": 2.468, "Ga–P": 2.397}, "band_gap_eV": {"HSE06": 1.954, "HSE06 with spin–orbit coupling": 1.934}, "HSE06_valleys_above_conduction_edge_eV": {"X": [0.03, 0.03, 0.0], "Δ": [0.08, 0.08, 0.09], "L": [0.18, 0.14, 0.47, 0.49], "Γ": [0.3]}, "splitting_of_top_two_valence_bands_from_its_parents_under_this_strain_eV": 0.233, "small_cells_own_highest_level_above_the_valence_edge_eV": -0.005, "structure_before_relaxing": {"cell_A": [[8.007, 0.0, 0.0], [0.0, 11.324, 0.0], [0.0, 0.0, 7.702]], "symbols": ["Ga", "As", "Ga", "P", "Al", "P", "Al", "P", "Al", "As", "Ga", "P", "Al", "As", "Ga", "As", "Ga", "P", "Ga", "P", "Ga", "P", "Al", "P", "Ga", "As", "Ga", "P", "Al", "P", "Al", "As"], "positions_A": [[0.0, 0.0, 0.963], [0.0, 1.416, 2.888], [2.002, 2.831, 2.888], [2.002, 4.246, 0.963], [0.0, 0.0, 4.814], [0.0, 1.416, 6.739], [2.002, 2.831, 6.739], [2.002, 4.246, 4.814], [0.0, 5.662, 0.963], [0.0, 7.078, 2.888], [2.002, 8.493, 2.888], [2.002, 9.908, 0.963], [0.0, 5.662, 4.814], [0.0, 7.078, 6.739], [2.002, 8.493, 6.739], [2.002, 9.908, 4.814], [4.004, 0.0, 0.963], [4.004, 1.416, 2.888], [6.005, 2.831, 2.888], [6.005, 4.246, 0.963], [4.004, 0.0, 4.814], [4.004, 1.416, 6.739], [6.005, 2.831, 6.739], [6.005, 4.246, 4.814], [4.004, 5.662, 0.963], [4.004, 7.078, 2.888], [6.005, 8.493, 2.888], [6.005, 9.908, 0.963], [4.004, 5.662, 4.814], [4.004, 7.078, 6.739], [6.005, 8.493, 6.739], [6.005, 9.908, 4.814]]}, "structure_after_relaxing": {"cell_A": [[8.007, 0.0, 0.0], [0.0, 11.324, 0.0], [0.0, 0.0, 7.72]], "symbols": ["Ga", "As", "Ga", "P", "Al", "P", "Al", "P", "Al", "As", "Ga", "P", "Al", "As", "Ga", "As", "Ga", "P", "Ga", "P", "Ga", "P", "Al", "P", "Ga", "As", "Ga", "P", "Al", "P", "Al", "As"], "positions_A": [[0.001, -0.034, 0.92], [0.002, 1.45, 2.883], [2.055, 2.852, 2.885], [2.018, 4.236, 0.949], [-0.003, 0.036, 4.878], [-0.0, 1.454, 6.773], [2.007, 2.803, 6.764], [2.016, 4.233, 4.841], [0.002, 5.561, 0.964], [0.0, 7.071, 2.882], [2.005, 8.518, 2.846], [2.016, 9.941, 0.948], [0.002, 5.576, 4.826], [-0.001, 7.07, 6.767], [2.056, 8.469, 6.798], [2.014, 9.946, 4.837], [4.003, 0.01, 0.964], [4.003, 1.449, 2.88], [5.953, 2.852, 2.885], [5.99, 4.237, 0.949], [4.003, 0.08, 4.825], [4.003, 1.45, 6.771], [6.0, 2.804, 6.765], [5.992, 4.234, 4.842], [4.002, 5.61, 0.923], [4.004, 7.071, 2.888], [6.003, 8.522, 2.847], [5.99, 9.945, 0.946], [4.002, 5.615, 4.872], [4.006, 7.062, 6.766], [5.953, 8.468, 6.8], [5.99, 9.945, 4.843]]}}, "second_layer": {"material": "Zn0.9375Mg0.0625S0.125Se0.875", "cell": "one special quasirandom structure of 32 atoms", "unstrained_a_by_Vegards_law_A": 5.631, "mean_strain_in_plane_percent": 0.55, "strain_along_growth_axis_percent": -0.44, "mean_tensile_stress_in_plane_GPa": 0.7, "mean_bond_lengths_A": {"Mg–Se": 2.529, "Zn–S": 2.361, "Zn–Se": 2.451}, "band_gap_eV": {"HSE06": 2.494, "HSE06 with spin–orbit coupling": 2.396}, "HSE06_valleys_above_conduction_edge_eV": {"Γ": [0.0], "L": [1.21, 1.21, 1.29, 1.28], "X": [1.35, 1.36, 1.35], "Δ": [1.47, 1.48, 1.47]}, "splitting_of_top_two_valence_bands_from_its_parents_under_this_strain_eV": 0.039, "small_cells_own_highest_level_above_the_valence_edge_eV": 0.005, "structure_before_relaxing": {"cell_A": [[8.007, 0.0, 0.0], [0.0, 11.324, 0.0], [0.0, 0.0, 7.937]], "symbols": ["Zn", "S", "Zn", "Se", "Zn", "Se", "Zn", "Se", "Zn", "Se", "Zn", "S", "Zn", "Se", "Zn", "Se", "Zn", "Se", "Zn", "Se", "Zn", "Se", "Mg", "Se", "Zn", "Se", "Zn", "Se", "Zn", "Se", "Zn", "Se"], "positions_A": [[0.0, 0.0, 0.992], [0.0, 1.416, 2.976], [2.002, 2.831, 2.976], [2.002, 4.246, 0.992], [0.0, 0.0, 4.961], [0.0, 1.416, 6.945], [2.002, 2.831, 6.945], [2.002, 4.246, 4.961], [0.0, 5.662, 0.992], [0.0, 7.078, 2.976], [2.002, 8.493, 2.976], [2.002, 9.908, 0.992], [0.0, 5.662, 4.961], [0.0, 7.078, 6.945], [2.002, 8.493, 6.945], [2.002, 9.908, 4.961], [4.004, 0.0, 0.992], [4.004, 1.416, 2.976], [6.005, 2.831, 2.976], [6.005, 4.246, 0.992], [4.004, 0.0, 4.961], [4.004, 1.416, 6.945], [6.005, 2.831, 6.945], [6.005, 4.246, 4.961], [4.004, 5.662, 0.992], [4.004, 7.078, 2.976], [6.005, 8.493, 2.976], [6.005, 9.908, 0.992], [4.004, 5.662, 4.961], [4.004, 7.078, 6.945], [6.005, 8.493, 6.945], [6.005, 9.908, 4.961]]}, "structure_after_relaxing": {"cell_A": [[8.007, 0.0, 0.0], [0.0, 11.324, 0.0], [0.0, 0.0, 7.928]], "symbols": ["Zn", "S", "Zn", "Se", "Zn", "Se", "Zn", "Se", "Zn", "Se", "Zn", "S", "Zn", "Se", "Zn", "Se", "Zn", "Se", "Zn", "Se", "Zn", "Se", "Mg", "Se", "Zn", "Se", "Zn", "Se", "Zn", "Se", "Zn", "Se"], "positions_A": [[0.074, -0.022, 1.064], [0.013, 1.399, 2.96], [1.943, 2.766, 2.972], [1.995, 4.232, 1.002], [0.017, 0.031, 4.879], [0.057, 1.341, 6.95], [1.99, 2.818, 6.936], [1.994, 4.233, 4.942], [0.017, 5.674, 1.002], [0.02, 7.117, 2.964], [2.001, 8.546, 2.909], [1.987, 9.913, 1.007], [0.022, 5.688, 4.944], [0.016, 7.1, 6.946], [1.991, 8.557, 7.001], [1.988, 9.907, 4.94], [3.926, -0.079, 1.01], [4.002, 1.408, 2.961], [6.077, 2.766, 2.968], [6.015, 4.291, 1.058], [3.986, -0.023, 4.941], [3.935, 1.347, 6.954], [6.003, 2.81, 6.949], [6.015, 4.29, 4.893], [3.989, 5.665, 1.004], [3.983, 7.117, 2.963], [6.005, 8.493, 2.969], [6.016, 9.936, 1.0], [3.983, 5.676, 4.936], [3.991, 7.106, 6.943], [6.018, 8.503, 6.94], [6.018, 9.931, 4.946]]}}, "superlattice_before_relaxing": {"cell_A": [[8.007, 0.0, 0.0], [0.0, 11.324, 0.0], [0.0, 0.0, 31.298]], "symbols": ["Ga", "As", "Ga", "P", "Al", "P", "Al", "P", "Al", "As", "Ga", "P", "Al", "As", "Ga", "As", "Ga", "P", "Ga", "P", "Ga", "P", "Al", "P", "Ga", "As", "Ga", "P", "Al", "P", "Al", "As", "Ga", "As", "Ga", "P", "Al", "P", "Al", "P", "Al", "As", "Ga", "P", "Al", "As", "Ga", "As", "Ga", "P", "Ga", "P", "Ga", "P", "Al", "P", "Ga", "As", "Ga", "P", "Al", "P", "Al", "As", "Zn", "S", "Zn", "Se", "Zn", "Se", "Zn", "Se", "Zn", "Se", "Zn", "S", "Zn", "Se", "Zn", "Se", "Zn", "Se", "Zn", "Se", "Zn", "Se", "Mg", "Se", "Zn", "Se", "Zn", "Se", "Zn", "Se", "Zn", "Se", "Zn", "S", "Zn", "Se", "Zn", "Se", "Zn", "Se", "Zn", "Se", "Zn", "S", "Zn", "Se", "Zn", "Se", "Zn", "Se", "Zn", "Se", "Zn", "Se", "Mg", "Se", "Zn", "Se", "Zn", "Se", "Zn", "Se", "Zn", "Se"], "positions_A": [[0.001, 11.29, 0.92], [0.002, 1.45, 2.883], [2.055, 2.852, 2.885], [2.018, 4.236, 0.949], [8.004, 0.036, 4.878], [8.007, 1.454, 6.773], [2.007, 2.803, 6.764], [2.016, 4.233, 4.841], [0.002, 5.561, 0.964], [0.0, 7.071, 2.882], [2.005, 8.518, 2.846], [2.016, 9.941, 0.948], [0.002, 5.576, 4.826], [8.006, 7.07, 6.767], [2.056, 8.469, 6.798], [2.014, 9.946, 4.837], [4.003, 0.01, 0.964], [4.003, 1.449, 2.88], [5.953, 2.852, 2.885], [5.99, 4.237, 0.949], [4.003, 0.08, 4.825], [4.003, 1.45, 6.771], [6.0, 2.804, 6.765], [5.992, 4.234, 4.842], [4.002, 5.61, 0.923], [4.004, 7.071, 2.888], [6.003, 8.522, 2.847], [5.99, 9.945, 0.946], [4.002, 5.615, 4.872], [4.006, 7.062, 6.766], [5.953, 8.468, 6.8], [5.99, 9.945, 4.843], [0.001, 11.29, 8.64], [0.002, 1.45, 10.604], [2.055, 2.852, 10.606], [2.018, 4.236, 8.67], [8.004, 0.036, 12.599], [8.007, 1.454, 14.494], [2.007, 2.803, 14.485], [2.016, 4.233, 12.561], [0.002, 5.561, 8.684], [0.0, 7.071, 10.603], [2.005, 8.518, 10.567], [2.016, 9.941, 8.668], [0.002, 5.576, 12.546], [8.006, 7.07, 14.487], [2.056, 8.469, 14.519], [2.014, 9.946, 12.558], [4.003, 0.01, 8.685], [4.003, 1.449, 10.601], [5.953, 2.852, 10.605], [5.99, 4.237, 8.669], [4.003, 0.08, 12.545], [4.003, 1.45, 14.492], [6.0, 2.804, 14.485], [5.992, 4.234, 12.562], [4.002, 5.61, 8.643], [4.004, 7.071, 10.608], [6.003, 8.522, 10.567], [5.99, 9.945, 8.666], [4.002, 5.615, 12.593], [4.006, 7.062, 14.486], [5.953, 8.468, 14.521], [5.99, 9.945, 12.563], [0.074, 11.302, 16.505], [0.013, 1.399, 18.401], [1.943, 2.766, 18.413], [1.995, 4.232, 16.443], [0.017, 0.031, 20.32], [0.057, 1.341, 22.391], [1.99, 2.818, 22.377], [1.994, 4.233, 20.383], [0.017, 5.674, 16.443], [0.02, 7.117, 18.405], [2.001, 8.546, 18.35], [1.987, 9.913, 16.448], [0.022, 5.688, 20.385], [0.016, 7.1, 22.386], [1.991, 8.557, 22.442], [1.988, 9.907, 20.38], [3.926, 11.245, 16.451], [4.002, 1.408, 18.402], [6.077, 2.766, 18.409], [6.015, 4.291, 16.499], [3.986, 11.301, 20.382], [3.935, 1.347, 22.395], [6.003, 2.81, 22.39], [6.015, 4.29, 20.334], [3.989, 5.665, 16.445], [3.983, 7.117, 18.404], [6.005, 8.493, 18.41], [6.016, 9.936, 16.441], [3.983, 5.676, 20.377], [3.991, 7.106, 22.384], [6.018, 8.503, 22.381], [6.018, 9.931, 20.386], [0.074, 11.302, 24.434], [0.013, 1.399, 26.329], [1.943, 2.766, 26.342], [1.995, 4.232, 24.371], [0.017, 0.031, 28.249], [0.057, 1.341, 30.319], [1.99, 2.818, 30.305], [1.994, 4.233, 28.311], [0.017, 5.674, 24.371], [0.02, 7.117, 26.333], [2.001, 8.546, 26.279], [1.987, 9.913, 24.376], [0.022, 5.688, 28.313], [0.016, 7.1, 30.315], [1.991, 8.557, 30.37], [1.988, 9.907, 28.309], [3.926, 11.245, 24.379], [4.002, 1.408, 26.331], [6.077, 2.766, 26.337], [6.015, 4.291, 24.428], [3.986, 11.301, 28.31], [3.935, 1.347, 30.323], [6.003, 2.81, 30.318], [6.015, 4.29, 28.262], [3.989, 5.665, 24.374], [3.983, 7.117, 26.332], [6.005, 8.493, 26.338], [6.016, 9.936, 24.369], [3.983, 5.676, 28.306], [3.991, 7.106, 30.312], [6.018, 8.503, 30.31], [6.018, 9.931, 28.315]]}, "superlattice_after_relaxing": {"cell_A": [[8.007, 0.0, 0.0], [0.0, 11.324, 0.0], [0.0, 0.0, 31.298]], "symbols": ["Ga", "As", "Ga", "P", "Al", "P", "Al", "P", "Al", "As", "Ga", "P", "Al", "As", "Ga", "As", "Ga", "P", "Ga", "P", "Ga", "P", "Al", "P", "Ga", "As", "Ga", "P", "Al", "P", "Al", "As", "Ga", "As", "Ga", "P", "Al", "P", "Al", "P", "Al", "As", "Ga", "P", "Al", "As", "Ga", "As", "Ga", "P", "Ga", "P", "Ga", "P", "Al", "P", "Ga", "As", "Ga", "P", "Al", "P", "Al", "As", "Zn", "S", "Zn", "Se", "Zn", "Se", "Zn", "Se", "Zn", "Se", "Zn", "S", "Zn", "Se", "Zn", "Se", "Zn", "Se", "Zn", "Se", "Zn", "Se", "Mg", "Se", "Zn", "Se", "Zn", "Se", "Zn", "Se", "Zn", "Se", "Zn", "S", "Zn", "Se", "Zn", "Se", "Zn", "Se", "Zn", "Se", "Zn", "S", "Zn", "Se", "Zn", "Se", "Zn", "Se", "Zn", "Se", "Zn", "Se", "Mg", "Se", "Zn", "Se", "Zn", "Se", "Zn", "Se", "Zn", "Se"], "positions_A": [[0.007, 11.246, 1.035], [-0.003, 1.529, 2.889], [2.049, 2.928, 2.891], [2.002, 4.304, 0.963], [8.001, 0.111, 4.89], [8.006, 1.522, 6.79], [2.006, 2.871, 6.778], [2.015, 4.296, 4.858], [-0.003, 5.622, 0.989], [0.004, 7.142, 2.888], [2.0, 8.578, 2.887], [2.011, 9.952, 0.973], [-0.0, 5.636, 4.831], [8.005, 7.137, 6.768], [2.054, 8.539, 6.819], [2.012, 10.022, 4.863], [3.994, -0.037, 1.094], [4.004, 1.528, 2.895], [5.955, 2.943, 2.904], [5.999, 4.34, 1.005], [4.003, 0.153, 4.843], [4.003, 1.52, 6.786], [6.0, 2.871, 6.79], [5.99, 4.298, 4.876], [3.999, 5.611, 1.02], [3.997, 7.147, 2.914], [6.005, 8.579, 2.871], [5.994, 9.968, 0.964], [4.001, 5.677, 4.891], [4.005, 7.133, 6.779], [5.953, 8.537, 6.814], [5.99, 10.016, 4.86], [0.0, 11.356, 8.657], [0.001, 1.514, 10.622], [2.054, 2.918, 10.609], [2.016, 4.306, 8.679], [8.004, 0.103, 12.624], [8.018, 1.5, 14.521], [2.005, 2.81, 14.41], [2.018, 4.31, 12.562], [0.002, 5.632, 8.69], [-0.001, 7.133, 10.613], [2.003, 8.578, 10.593], [2.015, 10.005, 8.694], [0.004, 5.644, 12.564], [8.007, 7.119, 14.508], [2.046, 8.479, 14.478], [2.015, 10.021, 12.58], [4.002, 0.073, 8.691], [4.003, 1.516, 10.597], [5.954, 2.92, 10.615], [5.991, 4.308, 8.686], [4.005, 0.15, 12.539], [3.996, 1.495, 14.477], [6.005, 2.795, 14.422], [5.992, 4.304, 12.576], [4.002, 5.679, 8.658], [4.006, 7.135, 10.624], [6.004, 8.586, 10.582], [5.991, 10.009, 8.681], [4.003, 5.689, 12.616], [4.006, 7.121, 14.515], [5.961, 8.477, 14.478], [5.991, 10.014, 12.576], [0.081, 11.377, 16.372], [0.018, 1.322, 18.399], [1.952, 2.679, 18.417], [2.011, 4.173, 16.443], [0.022, -0.046, 20.312], [0.054, 1.273, 22.375], [1.991, 2.745, 22.363], [1.995, 4.165, 20.369], [0.007, 5.644, 16.397], [0.021, 7.048, 18.402], [2.009, 8.49, 18.314], [2.004, 9.903, 16.416], [0.025, 5.623, 20.378], [0.015, 7.027, 22.384], [1.993, 8.48, 22.42], [1.99, 9.829, 20.358], [3.926, 11.338, 16.296], [4.004, 1.324, 18.392], [6.078, 2.668, 18.388], [6.005, 4.175, 16.431], [3.985, 11.223, 20.371], [3.939, 1.277, 22.381], [6.003, 2.741, 22.344], [6.017, 4.223, 20.287], [4.004, 5.682, 16.351], [3.988, 7.042, 18.389], [6.004, 8.427, 18.405], [6.007, 9.921, 16.441], [3.983, 5.609, 20.367], [3.993, 7.03, 22.375], [6.017, 8.432, 22.377], [6.02, 9.859, 20.38], [0.073, 11.228, 24.415], [0.012, 1.328, 26.307], [1.941, 2.697, 26.339], [1.994, 4.157, 24.362], [0.019, -0.045, 28.218], [0.062, 1.316, 30.271], [1.996, 2.864, 30.428], [1.993, 4.152, 28.315], [0.014, 5.598, 24.367], [0.015, 7.047, 26.327], [2.0, 8.474, 26.252], [1.988, 9.842, 24.351], [0.021, 5.605, 28.296], [-0.002, 7.05, 30.301], [2.012, 8.544, 30.401], [1.987, 9.828, 28.28], [3.926, 11.179, 24.371], [3.998, 1.334, 26.329], [6.075, 2.689, 26.307], [6.013, 4.208, 24.393], [3.983, 11.223, 28.309], [3.934, 1.319, 30.318], [6.001, 2.807, 30.349], [6.016, 4.207, 28.234], [3.99, 5.588, 24.364], [3.982, 7.044, 26.318], [6.0, 8.425, 26.335], [6.014, 9.865, 24.362], [3.984, 5.59, 28.281], [4.003, 7.044, 30.28], [5.994, 8.549, 30.406], [6.018, 9.859, 28.312]]}, "run_times": ["r²SCAN+rVV10 relaxation of a strained layer in VASP, 2 runs (32 atoms): 2,474 to 3,696 s each on 16 vCPUs (AMD EPYC, Intel Xeon).", "r²SCAN and HSE06 levels of a strained layer in VASP, 2 runs (32 atoms): 1,366 to 1,617 s each on 16 vCPUs (AMD EPYC, Intel Xeon).", "r²SCAN levels of a strained layer, without and with spin–orbit coupling, in VASP, 2 runs (32 atoms): 417 to 611 s each on 16 vCPUs (Intel Xeon).", "r²SCAN relaxation of the superlattice in VASP (128 atoms): 4,023 s on 60 vCPUs (AMD EPYC)."]}